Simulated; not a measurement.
{"formula": "BaPd2Sb2", "space_group": "I4/mmm", "property": "electric field gradients and quadrupole couplings", "method": {"name": "r²SCAN+rVV10", "program": "our DFT code", "known_error": "In our tests on 74 crystals, 83 quadrupole couplings of various elements lay typically 10% from the measured ones, and within 25% four times in five, though small ones can be far off."}, "notes": ["The gradients are for atoms at rest. Vzz is the tensor's principal value of largest size. A coupling is the size of eQVzz/h, for the isotope's tabulated quadrupole moment Q (Stone, IAEA, INDC(NDS)-0833, 2021). A site's number counts its element's sites in the structure's order.", "Spin–orbit coupling is left out, which can move the gradients at and beside Sb. In our tests it moved some heavy elements' by next to nothing, and Bi's in Bi₂Se₃ by over half.", "The remaining notes are on the crystal's structure and ground state.", "A crystal with this formula and space group has been made, but this one began from another, predicted structure, and needn't have the same arrangement of atoms."], "caution": "Some of these results are doubtful; see the notes after them.", "values": {"sites": {"Ba": {"Vzz_1e21_V_per_m2": 1.73, "asymmetry": 0.0, "isotope": "137Ba", "quadrupole_coupling_size_MHz": 9.86, "highest_NQR_line_MHz": 4.93}, "Pd1": {"Vzz_1e21_V_per_m2": 2.55, "asymmetry": 0.35, "isotope": "105Pd", "quadrupole_coupling_size_MHz": 40.7, "highest_NQR_line_MHz": 11.9}, "Pd2": {"Vzz_1e21_V_per_m2": -1.5, "asymmetry": 0.0, "isotope": "105Pd", "quadrupole_coupling_size_MHz": 23.9, "highest_NQR_line_MHz": 7.16}, "Sb1": {"Vzz_1e21_V_per_m2": -23.7, "asymmetry": 0.0, "Vzz_axis": "along c", "isotope": "121Sb", "quadrupole_coupling_size_MHz": 311, "highest_NQR_line_MHz": 93.4}, "Sb2": {"Vzz_1e21_V_per_m2": 13.2, "asymmetry": 0.0, "Vzz_axis": "along c (along its bonds to Pd and Sb)", "isotope": "121Sb", "quadrupole_coupling_size_MHz": 174, "highest_NQR_line_MHz": 52.1}}}, "structure": {"cell": {"a": 4.699, "c": 22.067}, "sites": [["Ba", "4e", 0, 0, 0.1213], ["Pd", "4c", 0, 0.5, 0], ["Pd", "4e", 0, 0, 0.3098], ["Sb", "4d", 0, 0.5, 0.25], ["Sb", "4e", 0, 0, 0.4326]], "relaxed_in": "r²SCAN+rVV10", "starting_structure": "a calculated one from the Alexandria database"}, "ground_state": {"method": "r²SCAN+rVV10", "program": "our DFT code", "energy_above_hull_meV_per_atom": 20, "magnetic_order": "none"}, "notes_on_the_results": {"notes": ["By Löwdin's projections, Sb1's p orbital along the axis of Vzz holds 1.28 electrons, and the two across it 1.04 each on average; Sb2's p orbital along the axis of Vzz holds 1.07 electrons, and the two across it 1.23 each on average. These counts move charge from anions to cations, so they compare only between sites with like neighbours, and to about 0.03 electron. In our tests such counts followed large changes of a gradient, but not always those of about 10%.", "The gradient at Pd1 and Pd2 is what is left of large parts that cancel. In our repeats of gradients over 0.3 × 10²¹ V/m² that passed our other checks, our DFT code's and VASP's sizes differed by over a quarter at 3 of 36 sites of Pd and 12 of 55 of Pt.", "At Ba, Pd1 and Pd2, a coarser mesh of k-points may change the gradient by up to a quarter, or by 0.04 × 10²¹ V/m² where it is small.", "The remaining notes are on the crystal's structure and ground state.", "The crystal lies 20 meV per atom above another structure of this formula, one from the Materials Project in space group P4/nmm."]}, "run_times": {"this_property": ["Our DFT code, r²SCAN+rVV10 single point with electric field gradients, 2 runs (10 atoms): 26 s (800 k-points) and 42 s (1,944 k-points) on 16 vCPUs (Intel Xeon).", "Our DFT code, r²SCAN+rVV10 single point (10 atoms, 512 k-points): 9 s on 16 vCPUs (AMD EPYC).", "Together these used 21 vCPU-minutes."]}}